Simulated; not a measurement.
{"formula": "Pd4BiAs", "space_group": "P2_1/m", "property": "optical response and colour of a metal", "method": {"name": "r²SCAN", "program": "dft", "known_error": "In our tests on 21 metals, its reflectance near 633 nm missed the measured one by 4 percentage points in the median, but by 19 to 28 in copper, TiN and AuAl₂, and in an earlier test by 38 in VN."}, "notes": ["The spectrum is that of independent particles, without local fields or spin–orbit coupling. The free electrons' damping isn't calculated, but taken as 0.1 eV. The transitions between bands are smeared by 0.1 eV, and their lifetimes, which would smooth peaks and dips, are left out.", "A reflectance is a flat surface's at normal incidence, and the colour is that of its mirror reflection in daylight. They and ε are means over polarisations. The film is free-standing and has that mean ε, and the sunlight is AM1.5G. The sphere is far smaller than the wavelength, and a value for a range is a mean over photon energy.", "The lowest plasmon is taken as the first energy at which ε₁ rises through zero with an ε₂ under 2, or under 5 if that zero is sharp. The strongest peak of energy loss can lie far higher. Over 8 eV ε₁ often grazes zero, so the plasmon can be many eV wide, and another zero could have counted. Its energy hasn't been tested against measurement."], "structure": {"cell": {"a": 4.65, "b": 5.85, "c": 7.742, "beta": 97.96}, "sites": [["Pd", "2e", 0.1581, 0.25, 0.0664], ["Pd", "2e", 0.7893, 0.25, 0.6546], ["Pd", "4f", 0.3091, 0.511, 0.7674], ["Bi", "2e", 0.2375, 0.25, 0.4325], ["As", "2e", 0.6491, 0.25, 0.9508]], "relaxed_in": "r²SCAN", "starting_structure": "a calculated one from the Alexandria database"}, "values": {"unscreened_plasma_energy_of_free_electrons_eV": 3.73, "least_unscreened_plasma_energy_over_polarisations_eV": 3.51, "polarisation_of_plasmon_and_onset": "in the direction in which the crystal conducts best", "lowest_plasmon_eV": 13.58, "interband_onset_eV": null, "reflectance_percent": {"450 nm": 52, "550 nm": 55, "633 nm": 58, "650 nm": 58}, "permittivity_at_633_nm": {"ε1": -4.3, "ε2": 19}, "interband_ε2": {"0.5 eV": 91, "0.75 eV": 56, "1 eV": 39, "1.25 eV": 28, "1.5 eV": 23, "2 eV": 19, "3 eV": 11, "5 eV": 7.5}, "plasmonic_quality_−ε1/ε2_at_633_nm": 0.22, "colour_CIELAB": {"L*": 79, "a*": 0, "b*": 3, "C*": 3}, "sunlight_absorbed_by_an_opaque_piece_percent": 39, "daylight_through_a_10_nm_film_percent": 25, "width_of_hyperbolic_range_eV": 0.0, "absorption_of_a_small_sphere_in_water_um2_per_um3": {"400 to 700 nm": 18, "700 to 1350 nm": 5.2}, "mean_interband_ε2_from_800_to_2500_nm": 43}, "ground_state": {"method": "r²SCAN", "program": "dft", "energy_above_hull_meV_per_atom": 83, "magnetic_order": "none"}, "notes_on_the_results": {"notes": ["The free electrons' plasma energy is 3.73 eV (4.0 at 38° from a, 3.7 at 30° from c and 3.5 along b). The plasmon is given for light polarised in the direction in which the crystal conducts best. That polarisation's ε₁ first rises through zero at 12.53 eV, but with an ε₂ of 2.1 that is too damped to count as a plasmon. With such a loss a zero counts only if its width is under a fifth of its energy, and this one's width is more than that energy. The lowest zero that is sharp, or has little loss, is the plasmon at 13.58 eV.", "For light polarised in the direction in which the crystal conducts best, the ε₂ of the transitions between bands is already over 1 at 0.3 eV, the lowest energy that is looked at, so no onset is given. A clear window, in which it stays under 1 just above the plasmon, is looked for only where the plasmon lies under 5 eV.", "At 633 nm, by axis, ε is −8.1 + 20i at 4° from c, −3.6 + 22i nearly perpendicular to the bc plane and −1.0 + 16i along b. Depending on the polarisation, the reflectance runs from 51 to 62%, a contrast of 11 points.", "The absorption of a small sphere of it in water has no strong, clear peak between 0.5 and 5 eV, but rises to 65 μm² per μm³ by 5 eV. The sphere's plasmon needs ε₁ near −3.5 and a small ε₂.", "From 3.07 eV to 4.01 eV, ε₁ is negative for one polarisation and positive for another, and that is the widest of several such stretches. But to count as hyperbolic it has to be larger in size than ε₂ in both, and no such range is 0.05 eV wide. Within that stretch it comes nearest at 3.40 eV, where ε is −2.1 + 9.4i perpendicular to the ab plane and 0.47 + 11i along b."]}, "run_times": {"this_property": ["r²SCAN single point with independent-particle optics (12 atoms, 300 k-points, 150-point k-mesh for the optics, 206 bands, k·p interpolation between the k-points): 67 s on 16 vCPUs (AMD EPYC)."]}}